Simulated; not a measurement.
{"formula": "RbCu2VS4", "space_group": "Ama2", "property": "point defect", "of": {"defect": "Cu on Rb's site"}, "method": {"name": "HSE06 supercell at one k-point, with the atoms held where r²SCAN left them after a search in PBEsol, and corrected for its size", "program": "VASP 6.6.1, with our DFT code for the band gap and the permittivities, and pydefect 0.10.1 for the correction"}, "notes": ["Charges from +2 to −2 were calculated, in a supercell of 64 atoms whose images lie 12.1 Å apart. There, at one mean-value k-point, away from Γ, VASP relaxed 18 defect structures with PBEsol, and then, with r²SCAN, the best at each charge that the defect held. A relaxation stops, often at its first step in the second functional, once it is predicted to gain under 4 meV more in the first or 8 meV in the second, and that gain is counted. One that runs out of steps may have up to 50 meV left. The size correction (after Kumagai and Oba) uses a static permittivity of 7.5 to 8.7 by axis.", "Where Cu has a partly filled d or f shell, its levels are less sure, since its structures and spins come from semilocal functionals, and a hybrid too can misplace such a shell.", "The remaining notes are on the crystal's structure and ground state.", "r²SCAN puts Cu's and Ag's filled d levels too high, so such a compound's gap is typically 0.6 to 1.1 eV too narrow, and can close."], "caution": "Some of these results are doubtful; see the notes after them.", "values": {"host_band_gap_eV": 2.15, "stable_charges": [0, -1], "transition_levels": [{"charges": "0/-1", "above_valence_band_eV": 1.5, "below_conduction_band_eV": 0.65}]}, "structure": {"cell": {"a": 7.404, "b": 18.397, "c": 5.391}, "sites": [["Rb", "4b", 0.25, 0.1826, 0], ["Cu", "4a", 0, 0, 0.2629], ["Cu", "4b", 0.25, 0.396, 0.2464], ["V", "4b", 0.25, 0.3934, 0.7468], ["S", "4b", 0.25, 0.2991, 0.5096], ["S", "4b", 0.25, 0.4927, 0.5137], ["S", "8c", 0.0095, 0.3942, 0.9814]], "relaxed_in": "r²SCAN", "starting_structure": "a measured one from the Crystallography Open Database"}, "ground_state": {"method": "r²SCAN", "program": "our DFT code", "energy_above_hull_meV_per_atom": 0, "magnetic_order": "none"}, "notes_on_the_results": {"notes": ["VASP then ran HSE06 on two of the defect's structures and on the perfect cell, with the atoms held. Those are the states that were stable in r²SCAN or might become so, with any other spin that lay lowest in PBEsol but that neither of the two could hold, and the hybrid hasn't tested any other charge. The valence-band top is the perfect cell's highest level, moved by r²SCAN's step from its k-point to the true top, and the gap of 2.1 eV is HSE06's by our DFT code.", "As the Fermi level rises through the gap, the defect's charge goes from 0 to −1. (0/−1) lies 1.50 eV above the valence-band top and 0.65 eV below the conduction-band bottom. No positive state was found to be stable in the gap.", "Counting from the valence-band top, the study from r²SCAN's energies, in the same gap, has no level in the gap.", "At a charge of 0, it has 4 S at 2.34 to 2.42 Å and 4 Cu at 2.58 to 2.85 Å, where Rb had 9 S at 3.40 to 3.72 Å, 3 Cu at 4.09 to 4.14 Å and 1 V at 4.11 Å (of which 2 Cu are now 4.70 to 5.94 Å away, 1 V is now 6.58 Å away and 7 S are now 4.45 to 6.94 Å away), and lies 4.1 Å off the site. At a charge of −1, with one unpaired electron and 89% of the atoms' spin on one V, it has 3 S at 2.20 to 2.24 Å and 3 Cu at 3.82 to 4.15 Å, where Rb had 9 S at 3.40 to 3.72 Å, 3 Cu at 4.09 to 4.14 Å and 1 V at 4.11 Å (of which 1 V is now 5.47 Å away and 6 S are now 4.10 to 5.67 Å away), and lies 2.4 Å off the site.", "At a charge of −1, HSE06 leaves a force of 0.8 eV/Å, net of any in the perfect cell, on an atom, so that state might gain up to some tenths of an eV by relaxing.", "At a charge of 0 and −1 it has moved so far that it is really an interstitial beside a vacancy. An electron that might trap itself beside it wasn't sought. Only the nearest neighbours are listed, so longer bonds may be left out."], "on_the_method": {"known_error": "This sort of defect wasn't checked systematically, but donors' levels deeper than 0.1 eV were 0.3 eV from measured ones on average, and anion vacancies' 0.5 eV."}}, "run_times": {"this_property": ["Our DFT code, r²SCAN single point (16 atoms, 36 k-points): 36 s on 4 vCPUs (Intel Xeon Platinum 8259CL).", "Our DFT code, HSE06 single point with band energies (16 atoms, 48 k-points, bands at 1 k-point): 4.1 min on 16 vCPUs (AMD EPYC).", "Our DFT code, r²SCAN single point with band energies (16 atoms, 48 k-points, bands at 4 k-points): 18 s on 4 vCPUs (AMD EPYC).", "Our DFT code, r²SCAN DFPT Γ-point phonons, permittivity and Born charges with their ground state (16 atoms, 72 k-points, further k-points of its own for the field's response): 4.0 min on 4 vCPUs (AMD EPYC 9R45).", "pydefect, finite-size charge corrections, 18 runs: 1 to 3 s each on 4 vCPUs, summing to 41 s.", "Its runs, timed or not, include those on the perfect crystal, and the semilocal search for the defect's structures."]}}